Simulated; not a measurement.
{"formula": "LaRh(BO3)2", "space_group": "R-3", "property": "shifts of the vibrations at Γ with pressure", "method": {"name": "harmonic modes at Γ, from force constants by perturbation theory in r²SCAN, in cells with 2% less and more volume, with the shape and atoms relaxed", "program": "The DFT code, with our own scripts for the modes and their slopes", "known_error": "In our tests on 14 insulators without moments, half of 62 measured slopes, all under 10 cm⁻¹ per GPa, were met within 0.4, and nine in ten within 1.1."}, "notes": ["A Grüneisen parameter is −d ln ν/d ln V, and a slope is that times the frequency over the bulk modulus, both at zero pressure and 0 K.", "In our tests, two codes' Grüneisen parameters differed by up to 0.15 for lines above 170 cm⁻¹, and mostly by up to 0.4 for those from 90 to 150, and none under 90 was compared. For a line near 90 cm⁻¹ that pressure softens fast, they were −5.9 and −4.4.", "Polar modes are taken at their transverse frequencies.", "The remaining notes are on the crystal's structure and ground state.", "In our tests on compounds of Rh, Ir, Pd, Pt or Au with oxygen or a halogen, the gap in r²SCAN was typically 30 to 50% narrower than HSE06's, which may itself be too wide."], "structure": {"cell": {"a": 4.892, "c": 16.406}, "sites": [["La", "3a", 0, 0, 0], ["Rh", "3b", 0, 0, 0.5], ["B", "6c", 0, 0, 0.2349], ["O", "18f", 0.0381, 0.2979, 0.2398]], "relaxed_in": "r²SCAN", "starting_structure": "a calculated one from the Alexandria database"}, "values": {"highest_mode_slope_cm-1_per_GPa": 5.5, "highest_mode_gruneisen_parameter": 0.68, "least_gruneisen_parameter_of_modes_from_50_cm-1": -0.5, "modes": [{"frequency_cm-1": 97, "symmetry": "Eu", "allowed_in": "infrared", "gruneisen_parameter": -0.2, "slope_cm-1_per_GPa": -0.1, "kinetic_energy_and_motion": "La 52%, O 32%"}, {"frequency_cm-1": 157, "symmetry": "Au", "allowed_in": "infrared", "gruneisen_parameter": -0.5, "slope_cm-1_per_GPa": -0.5, "kinetic_energy_and_motion": "La 49%, O 42%"}, {"frequency_cm-1": 202, "symmetry": "Eg", "allowed_in": "Raman", "gruneisen_parameter": 0.51, "slope_cm-1_per_GPa": 0.7, "kinetic_energy_and_motion": "O 91%; shifts BO₃ groups"}, {"frequency_cm-1": 227, "symmetry": "Eu", "allowed_in": "infrared", "gruneisen_parameter": 0.47, "slope_cm-1_per_GPa": 0.7, "kinetic_energy_and_motion": "O 73%, Rh 18%; turns BO₃ groups"}, {"frequency_cm-1": 234, "symmetry": "Ag", "allowed_in": "Raman", "gruneisen_parameter": 0.04, "slope_cm-1_per_GPa": 0.1, "kinetic_energy_and_motion": "O 91%"}, {"frequency_cm-1": 267, "symmetry": "Au", "allowed_in": "infrared", "gruneisen_parameter": 0.34, "slope_cm-1_per_GPa": 0.6, "kinetic_energy_and_motion": "O 51%, Rh 37%"}, {"frequency_cm-1": 396, "symmetry": "Eg", "allowed_in": "Raman", "gruneisen_parameter": 1.36, "slope_cm-1_per_GPa": 3.4, "kinetic_energy_and_motion": "O 90%; turns BO₃ groups"}, {"frequency_cm-1": 411, "symmetry": "Au", "allowed_in": "infrared", "gruneisen_parameter": 1.88, "slope_cm-1_per_GPa": 4.9, "kinetic_energy_and_motion": "O 51%, Rh 27%, B 21%; stretches Rh–O"}, {"frequency_cm-1": 419, "symmetry": "Eu", "allowed_in": "infrared", "gruneisen_parameter": 1.56, "slope_cm-1_per_GPa": 4.2, "kinetic_energy_and_motion": "O 50%, Rh 39%; stretches Rh–O"}, {"frequency_cm-1": 462, "symmetry": "Ag", "allowed_in": "Raman", "gruneisen_parameter": 1.46, "slope_cm-1_per_GPa": 4.3, "kinetic_energy_and_motion": "O 74%, B 26%"}, {"frequency_cm-1": 637, "symmetry": "Eu", "allowed_in": "infrared", "gruneisen_parameter": 0.72, "slope_cm-1_per_GPa": 2.9, "kinetic_energy_and_motion": "O 92%; bends BO₃ groups"}, {"frequency_cm-1": 647, "symmetry": "Eg", "allowed_in": "Raman", "gruneisen_parameter": 0.8, "slope_cm-1_per_GPa": 3.3, "kinetic_energy_and_motion": "O 92%; bends BO₃ groups"}, {"frequency_cm-1": 737, "symmetry": "Au", "allowed_in": "infrared", "gruneisen_parameter": -0.01, "slope_cm-1_per_GPa": -0.1, "kinetic_energy_and_motion": "B 70%, O 29%; bends BO₃ groups"}, {"frequency_cm-1": 747, "symmetry": "Ag", "allowed_in": "Raman", "gruneisen_parameter": 0.04, "slope_cm-1_per_GPa": 0.2, "kinetic_energy_and_motion": "B 64%, O 36%; bends BO₃ groups"}, {"frequency_cm-1": 943, "symmetry": "Ag", "allowed_in": "Raman", "gruneisen_parameter": 0.63, "slope_cm-1_per_GPa": 3.8, "kinetic_energy_and_motion": "O 99%; stretches B–O symmetrically"}, {"frequency_cm-1": 945, "symmetry": "Au", "allowed_in": "infrared", "gruneisen_parameter": 0.61, "slope_cm-1_per_GPa": 3.7, "kinetic_energy_and_motion": "O 99%; stretches B–O symmetrically"}, {"frequency_cm-1": 1209, "symmetry": "Eu", "allowed_in": "infrared", "gruneisen_parameter": 0.68, "slope_cm-1_per_GPa": 5.2, "kinetic_energy_and_motion": "B 74%, O 26%; stretches B–O antisymmetrically"}, {"frequency_cm-1": 1258, "symmetry": "Eg", "allowed_in": "Raman", "gruneisen_parameter": 0.68, "slope_cm-1_per_GPa": 5.5, "kinetic_energy_and_motion": "B 73%, O 27%; stretches B–O antisymmetrically"}], "bulk_modulus_GPa": 157, "percent_change_of_axes_for_1_percent_of_volume": {"a": 0.18, "c": 0.63}}, "ground_state": {"method": "r²SCAN", "program": "dft", "energy_above_hull_meV_per_atom": 43, "magnetic_order": "none"}, "notes_on_the_results": {"notes": ["A separate calculation of its harmonic spectrum, by frozen waves, found no imaginary mode at its own wavevectors."]}, "run_times": {"this_property": ["r²SCAN relaxation in a fixed cell, 5 runs (10 atoms, 432 k-points): from 7 s (1 step) to 15 s (4 steps) on 16 vCPUs (AMD EPYC), summing to 48 s.", "r²SCAN DFPT Γ-point phonons with their ground state, 3 runs (10 atoms, 196 k-points): 11 to 26 s each on 16 vCPUs, summing to 61 s.", "Together these used 29 vCPU-minutes."]}}